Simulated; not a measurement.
{"series": "Capture at the levels of In_Sn in rutile SnO₂", "what_changes": "the charge", "about": "These values are gathered from the members' own records, and the series may have further members that aren't given here. A pair of members is compared in the methods that have both. The methods disagree on it if two put it in opposite orders, each by more than any stated margin, and it's otherwise too close to tell if one is within that margin. Signs are counted likewise. A percentage is null where the mean size is within the margin. Agreement between methods doesn't show that they're right.", "quantities": [{"quantity": "the level above the valence band, in eV", "methods_and_checks": ["DFT, in supercells of 120 to 224 sites, with the screened hybrid HSE06, r²SCAN with 1/ε∞ of exact exchange (DD-r²SCAN), the middle-range hybrid HISS and plain r²SCAN. Each has its own band edges and its own curves, along the line between the two charges' minima. A small v is a vacancy. HSE06's levels passed their lab check, missing 55 measured ones, mostly in Si, Ge and GaN, by 0.13 eV on average (10% of the gap), while HISS's and r²SCAN's failed it. HSE06's differences within a host missed by 0.14 eV, nearly their own mean size, its only three in oxides were about 0.4 eV too shallow, and no gate oxide or silicon nitride was checked."], "members": [{"member": "(+1/0)", "HSE06": 0.28, "DD-r²SCAN": 0.93, "HISS": 0.94}, {"member": "(0/-1)", "HSE06": 0.54, "DD-r²SCAN": 1.19, "HISS": 1.19}], "agreement": {"margin": 0.03, "all methods": {"on_each_member's_sign": {"agree": 2, "disagree": 0}, "on_each_pair's_order": {"disagree": 0}}, "DD-r²SCAN against HSE06": {"on_each_member's_sign": {"agree": 2, "disagree": 0}, "on_each_pair's_order": {"disagree": 0}, "mean_difference": 0.65, "mean_absolute_difference_as_percent_of_the_mean_size": 158.5, "mean_absolute_difference_in_changes_between_members_as_percent_of_their_mean_size": 0.0}, "HISS against HSE06": {"on_each_member's_sign": {"agree": 2, "disagree": 0}, "on_each_pair's_order": {"disagree": 0}, "mean_difference": 0.655, "mean_absolute_difference_as_percent_of_the_mean_size": 159.8, "mean_absolute_difference_in_changes_between_members_as_percent_of_their_mean_size": 3.8}}}, {"quantity": "the mean of the two charges' relaxation energies, in eV", "methods_and_checks": ["DFT, in supercells of 120 to 224 sites, with the screened hybrid HSE06, r²SCAN with 1/ε∞ of exact exchange (DD-r²SCAN), the middle-range hybrid HISS and plain r²SCAN. Each has its own band edges and its own curves, along the line between the two charges' minima. A small v is a vacancy. These missed their lab check: 20 in HSE06, mostly in GaN, were too large by 0.17 eV on average (53% of their mean), as an offset and not a factor, though changes within a host were good to 28%."], "members": [{"member": "(+1/0)", "note": "HSE06's and DD-r²SCAN's rest on an extended curve.", "HSE06": 1.2, "DD-r²SCAN": 1.32, "HISS": 1.41}, {"member": "(0/-1)", "note": "HSE06's and DD-r²SCAN's rest on an extended curve.", "HSE06": 1.16, "DD-r²SCAN": 1.29, "HISS": 1.38}], "agreement": {"margin": 0.03, "all methods": {"on_each_member's_sign": {"agree": 2, "disagree": 0}, "on_each_pair's_order": {"agree": 0, "disagree": 0}}, "DD-r²SCAN against HSE06": {"on_each_member's_sign": {"agree": 2, "disagree": 0}, "on_each_pair's_order": {"agree": 0, "disagree": 0}, "mean_difference": 0.125, "mean_absolute_difference_as_percent_of_the_mean_size": 10.6, "mean_absolute_difference_in_changes_between_members_as_percent_of_their_mean_size": 25.0}, "HISS against HSE06": {"on_each_member's_sign": {"agree": 2, "disagree": 0}, "on_each_pair's_order": {"agree": 0, "disagree": 0}, "mean_difference": 0.215, "mean_absolute_difference_as_percent_of_the_mean_size": 18.2, "mean_absolute_difference_in_changes_between_members_as_percent_of_their_mean_size": 25.0}}}, {"quantity": "the classical barrier to capturing an electron, in eV, where the level is in the gap and the curves give one under 2.5", "methods_and_checks": ["DFT, in supercells of 120 to 224 sites, with the screened hybrid HSE06, r²SCAN with 1/ε∞ of exact exchange (DD-r²SCAN), the middle-range hybrid HISS and plain r²SCAN. Each has its own band edges and its own curves, along the line between the two charges' minima. A small v is a vacancy. These missed their lab check: half of 16 in HSE06 were 0.12 to 2.3 eV where the measured activation energy is under 0.09, so a high one doesn't show that the real capture is slow."], "members": [{"member": "(+1/0)", "note": "HSE06's and DD-r²SCAN's rest on an extended curve."}, {"member": "(0/-1)"}]}, {"quantity": "the classical barrier to capturing a hole, in eV, where the level is in the gap and the curves give one under 2.5", "methods_and_checks": ["DFT, in supercells of 120 to 224 sites, with the screened hybrid HSE06, r²SCAN with 1/ε∞ of exact exchange (DD-r²SCAN), the middle-range hybrid HISS and plain r²SCAN. Each has its own band edges and its own curves, along the line between the two charges' minima. A small v is a vacancy. These missed their lab check: half of 16 in HSE06 were 0.12 to 2.3 eV where the measured activation energy is under 0.09, so a high one doesn't show that the real capture is slow."], "members": [{"member": "(+1/0)", "note": "HSE06's and DD-r²SCAN's rest on an extended curve.", "DD-r²SCAN": 0.02, "HISS": 0.04}, {"member": "(0/-1)", "note": "HSE06's and DD-r²SCAN's rest on an extended curve.", "HSE06": 0.07, "DD-r²SCAN": 0.0, "HISS": 0.0}]}]}